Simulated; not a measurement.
{"formula": "Cu2CdSnSe3S", "space_group": "Cm", "property": "point defect", "of": {"defect": "Al on Sn's site"}, "method": {"name": "HSE06 supercell at one k-point, with the atoms held where r²SCAN left them after a search in PBEsol, and corrected for its size", "program": "VASP 6.6.1, with our DFT code for the band gap and the permittivities, and pydefect 0.10.1 for the correction", "known_error": "Only two deep acceptors' levels were checked, which were 0.06 and 0.13 eV deeper than measured; those tests had no host whose gap r²SCAN closes."}, "notes": ["Only the nearest neighbours are listed, so longer bonds may be left out.", "A shallow level's depth isn't the hybrid's own, since the model takes its mass and permittivity from the study in r²SCAN.", "The values leave out spin–orbit coupling.", "The remaining notes are on the crystal's structure and ground state.", "r²SCAN puts Cu's and Ag's filled d levels too high, so such a compound's gap is typically 0.6 to 1.1 eV too narrow, and can close."], "caution": "Some of these results are doubtful; see the notes after them.", "structure": {"cell": {"a": 8.172, "b": 8.185, "c": 6.962, "beta": 125.59}, "sites": [["Cu", "4b", 0, 0.2357, 0], ["Cd", "2a", 0.4854, 0, 0.4789], ["Sn", "2a", 0.9977, 0, 0.4849], ["Se", "2a", 0.6104, 0, 0.2018], ["Se", "4b", 0.1355, 0.2452, 0.7686], ["S", "2a", 0.0995, 0, 0.2129]], "relaxed_in": "r²SCAN", "starting_structure": "a calculated one from the Open Quantum Materials Database"}, "values": {"host_band_gap_eV": 0.74, "stable_charges": [0, -1], "transition_levels": [{"charges": "0/-1", "above_valence_band_eV": 0.04, "below_conduction_band_eV": 0.7, "kind": "shallow acceptor"}]}, "ground_state": {"method": "r²SCAN", "program": "our DFT code", "energy_above_hull_meV_per_atom": 13, "magnetic_order": "none"}, "notes_on_the_results": {"notes": ["Charges from +1 to −1 were calculated, in a supercell of 48 atoms whose images lie 10.7 Å apart. There, at one mean-value k-point, away from Γ, VASP relaxed ten defect structures with PBEsol, and then, with r²SCAN, the best at each charge that the defect held. A relaxation stops, often at its first step in the second functional, once it is predicted to gain under 4 meV more in the first or 8 meV in the second, and that gain is counted. One that runs out of steps may have up to 50 meV left. The size correction (after Kumagai and Oba) uses a static permittivity of 12.8 to 13.3 by axis, from our DFT code's perturbation theory with r²SCAN. That functional gives this crystal a direct gap of only 0.07 eV, so the permittivity is a rough one, from a coarse k-mesh that avoids the points of high symmetry.", "VASP then ran HSE06 on two of the defect's structures and on the perfect cell, with the atoms held. Those are the states that were stable in r²SCAN or might become so, and the hybrid hasn't tested any other charge. The valence-band top is the perfect cell's highest level, moved by r²SCAN's step from its k-point to the true top, and the gap of 0.7 eV is HSE06's by our DFT code.", "As the Fermi level rises through the gap, the defect's charge goes from 0 to −1. (0/−1) is shallow: no deeper state of its hole was found, and a hydrogen-like model with a calculated band mass of 0.47 free-electron masses binds it by roughly 0.038 eV. No positive state was found to be stable in the gap.", "Counting from the valence-band top, the study from r²SCAN's energies, in the same gap, has (0/−1) shallow, about 0.038 eV from the valence-band top by a hydrogen-like model.", "At a charge of −1, it has 1 S at 2.28 Å and 3 Se at 2.41 Å, where Sn had 1 S at 2.47 Å and 3 Se at 2.57 Å.", "In HSE06 some of the charge is in a band at a charge of 0, so that state is left out.", "These further numbers aren't settled. A state at a charge of 0 isn't counted, since some of the charge is in a band. If it is counted, then by HSE06's own states, at 0 and −1, (0/−1) lies 0.15 eV above the valence-band top. The energy of so spread a hole depends on the cell. At its one k-point, the perfect crystal's highest filled level lies 0.13 eV below the valence-band top, and the hole gains up to 0.12 eV by exchange with itself."]}, "run_times": {"this_property": ["Our DFT code, r²SCAN single point (8 atoms, 60 k-points): 20 s on 4 vCPUs (AMD EPYC).", "Our DFT code, HSE06 single point with band energies, 2 runs (8 atoms, 75 k-points): 94 s (bands at 2 k-points) and 2.4 min (bands at 5 k-points) on 16 vCPUs (AMD EPYC).", "Our DFT code, HSE06 single point (8 atoms, 75 k-points): 60 s on 16 vCPUs (AMD EPYC).", "Our DFT code, r²SCAN single point with band energies (8 atoms, 100 k-points, bands at 4 k-points): 28 s on 4 vCPUs (AMD EPYC).", "Our DFT code, r²SCAN DFPT permittivity and Born charges with their ground state (8 atoms, 45 k-points): 2.4 min on 16 vCPUs (AMD EPYC).", "Our DFT code, r²SCAN DFPT Γ-point phonons with their ground state (8 atoms, 45 k-points): 12 min on 16 vCPUs (AMD EPYC).", "pydefect, finite-size charge corrections, 10 runs: 2 to 3 s each on 4 vCPUs, summing to 21 s.", "Its runs, timed or not, include those on the perfect crystal, and the semilocal search for the defect's structures."]}}